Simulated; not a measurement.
{"formula": "HgMnTc2O8", "space_group": "P-3m1", "property": "relaxed structure and formation energy", "method": {"name": "r²SCAN+U+rVV10 (U = 1.7 eV on Mn)", "program": "dft", "known_error": "On oxides and halides with a U in our tests, it missed measured formation enthalpies by 0.03 eV per atom and volumes by 2% on average. Its competing phases and elements may have used any of our builds. Put on one zero, their energies agreed within 0.13 meV per atom in nine of ten, but about one magnetic run in fifty ended in another state."}, "notes": ["The values with spin–orbit coupling rest on a further run, with no atom moved and the spins started along c. All the others leave it out.", "The hull is built from a list of measured and predicted phases of these elements, in the same method. Most of those were relaxed by a learned potential and then loosely by DFT, which in a few left the potential's cell as it was.", "The energies of the metals with a U, and of O₂, F₂ and Cl₂, each have a shift that is fitted to measured formation enthalpies.", "The density takes Tc's mass number as 98.", "A label such as O1 counts that element's sites, in the structure's order.", "Our list of phases has no other structure of this formula, so none was compared.", "Technetium has no stable isotope, so this crystal is radioactive.", "Its gap is called direct or indirect in the zone of the magnetic cell, which is twice as large as the crystal's primitive cell and folds its bands.", "In our tests on oxides, the gap in r²SCAN with a U missed measured ones by 0.5 eV on average, and was about as often too wide as too narrow.", "r²SCAN+U+rVV10 can choose the wrong magnetic order, or give one to a crystal that really has none."], "values": {"formation_energy_eV_per_atom": -1.489, "energy_above_hull_meV_per_atom": 55, "band_gap_eV": 1.58, "gap_is_direct": false, "least_direct_gap_eV": 1.64, "density_g_per_cm3": 4.38, "volume_Å3_per_atom": 18.3, "magnetic_order": "antiferromagnetic", "kind_of_order_is_decided_in_this_method": true, "net_moment_μB_per_formula_unit": 0.0, "formation_energy_with_spin_orbit_eV_per_atom": -1.481, "band_gap_with_spin_orbit_eV": 1.58, "dimensions_of_bonding": 3, "is_polar": false, "nearest_neighbours_Å": {"Tc–O": 1.69, "Mn–O": 2.11, "Hg–O": 3.06}, "neighbours": {"Hg": "12 O (6 at 3.06 and 6 at 3.38 Å)", "Mn": "6 O at 2.11 Å [MnO₆ octahedron]", "Tc": "4 O (1 at 1.69 and 3 at 1.73 Å) [TcO₄ tetrahedron]", "O1": "1 Tc at 1.69 Å and 3 Hg at 3.38 Å", "O2": "1 Tc at 1.73 Å, 1 Mn at 2.11 Å (Tc–O–Mn 164°) and 1 Hg at 3.06 Å"}, "shortest_distances_of_other_pairs_Å": {"Hg–Mn": 3.73, "Mn–Tc": 3.8, "Hg–Tc": 3.9}, "lowest_mixture_of_other_formulas": [{"formula": "MnTc2O8", "space_group": "C2/m", "share_of_atoms": 0.477, "formation_energy_eV_per_atom": -1.677, "structure_is_by_analogy": true}, {"formula": "Hg5Tc2O10", "space_group": "P2_1/c", "share_of_atoms": 0.283, "formation_energy_eV_per_atom": -1.052, "structure_is_by_analogy": true}, {"formula": "TcO2", "space_group": "Pbcn", "share_of_atoms": 0.14, "formation_energy_eV_per_atom": -1.754, "structure_is_by_analogy": true}, {"formula": "Mn2O3", "space_group": "Pbca", "share_of_atoms": 0.1, "formation_energy_eV_per_atom": -2.019, "structure_is_from": "the Materials Project"}], "energy_above_that_mixture_meV_per_atom": 55}, "structure": {"cell": {"a": 5.834, "c": 7.45}, "sites": [["Hg", "1a", 0, 0, 0], ["Mn", "1b", 0, 0, 0.5], ["Tc", "2d", "1/3", "2/3", 0.2633], ["O", "2d", "1/3", "2/3", 0.0366], ["O", "6i", 0.1716, 0.8284, 0.3381]], "relaxed_in": "r²SCAN+U+rVV10 (U = 1.7 eV on Mn)", "before_relaxation": {"source": "a calculated one from the Alexandria database", "space_group": "P-3m1", "cell": {"a": 5.942, "c": 8.368}, "sites": [["Hg", "1a", 0, 0, 0], ["Mn", "1b", 0, 0, 0.5], ["Tc", "2d", "1/3", "2/3", 0.2854], ["O", "2d", "1/3", "2/3", 0.0806], ["O", "6i", 0.1721, 0.8279, 0.3528]]}}, "notes_on_the_results": {"notes": ["DFT reaches this structure both by itself and after a learned potential has taken the relaxation's first steps. No distortion of lower symmetry was looked for, except any that an order of spins or orbitals brings, so the crystal may be unstable against one.", "Through its 12 O, Hg shares faces with 2 Mn, and edges with 6 Hg and 6 Tc. Through its 6 O, Mn shares faces with 2 Hg, and corners with 6 Tc. Through its 4 O, Tc shares edges with 3 Hg, and corners with 3 Mn.", "The crystal's strongest bonds, judged by their lengths, formed layers before its relaxation, and now form a three-dimensional network. A bond that joins them, Hg–O, has shortened from 3.44 to 3.06 Å.", "The formation energy is relative to solid Hg, Mn's fitted energy, hcp Tc and O₂'s fitted energy.", "Occupations of the d shells' natural orbitals, out of 1 for each spin, with U = 1.7 eV on Mn: Mn, majority 0.99 × 3, 0.96 × 2 and minority 0.09 × 2, 0.03 × 3."]}, "run_times": {"relaxation_and_ground_state": ["The learned potential PET-OMat, first guess at the structure, which DFT may not use (12 atoms): 9 s on 4 vCPUs (AMD EPYC).", "r²SCAN+U+rVV10 single point, 4 runs (12 atoms, spin-polarised): from 14 s (4×4×4 k-mesh, light settings) to 19 s (36 k-points) on 4 vCPUs (Intel Xeon), summing to 67 s.", "r²SCAN+U+rVV10 single point, 7 runs (spin-polarised, light settings): from 9 s (12 atoms, 144 k-points) to 34 s (24 atoms, 72 k-points) on 16 vCPUs (Intel Xeon), summing to 2.1 min.", "r²SCAN+U+rVV10 relaxation, 9 runs (spin-polarised): from 5 s (12 atoms, 48 k-points, 2 steps) to 69 s (24 atoms, 144 k-points, 4 steps) on 16 vCPUs (Intel Xeon), summing to 3.4 min.", "r²SCAN+U+rVV10 single point with band energies, 4 runs (24 atoms, spin-polarised): from 24 s (24 k-points, bands at 11 k-points) to 67 s (144 k-points, bands at 75 k-points) on 16 vCPUs (Intel Xeon), summing to 3.3 min.", "r²SCAN+U+rVV10+SOC single point with band energies (24 atoms, 24 k-points, bands at 11 k-points): 38 s on 16 vCPUs (Intel Xeon).", "Together these used 2.6 vCPU-hours."]}}